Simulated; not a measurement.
{"formula": "BaMg2PtIn", "space_group": "I4mm", "property": "relaxed structure and formation energy", "method": {"name": "r²SCAN", "program": "our DFT code", "known_error": "On alloys and other crystals with few anions or none in our tests, it missed measured formation enthalpies by 0.05 eV per atom and volumes by 1.5% on average. Its competing phases and elements may have used any of our builds. Put on one zero, their energies agreed within 0.13 meV per atom in nine of ten, but about one magnetic run in fifty ended in another state."}, "notes": ["A learned potential took the relaxation's first steps, and DFT finished it. No distortion of lower symmetry was looked for, except any that an order of spins or orbitals brings, so the crystal may be unstable against one.", "The values with spin–orbit coupling rest on a further run, with no atom moved. All the others leave it out. In our tests on six compounds, our DFT code and VASP differed by 0.01 eV per atom on average in the coupling's effect on the formation energy.", "The hull is built from a list of measured and predicted phases of these elements, in the same method. Most of those were relaxed by a learned potential and then loosely by DFT, which in a few left the potential's cell as it was.", "In our tests the cohesive energies of 22 transition metals missed by 0.4 eV per atom on average, and a compound carries its elements' errors in proportion.", "The states at the Fermi level are averaged over about 0.1 eV.", "The formation energy is relative to bcc Ba, hcp Mg, fcc Pt and tetragonal In.", "Our list of phases has no other structure of this formula, so none was compared."], "values": {"formation_energy_eV_per_atom": -0.562, "energy_above_hull_meV_per_atom": 113, "cohesive_energy_eV_per_atom": 3.27, "band_gap_eV": 0.0, "states_at_fermi_level_per_eV_per_atom": 0.68, "unenhanced_sommerfeld_coefficient_mJ_per_K2_per_mol_of_atoms": 1.6, "density_g_per_cm3": 6.28, "volume_Å3_per_atom": 26.23, "magnetic_order": "none", "formation_energy_with_spin_orbit_eV_per_atom": -0.546, "band_gap_with_spin_orbit_eV": 0.0, "states_at_fermi_level_with_spin_orbit_per_eV_per_atom": 0.65, "dimensions_of_bonding": 3, "is_polar": true, "nearest_neighbours_Å": {"Mg–Pt": 2.74, "Pt–In": 2.81, "Ba–Pt": 3.5}, "neighbours": {"Ba": "4 Pt at 3.50 Å, 4 In at 3.54 Å and 8 Mg (4 at 3.67 and 4 at 4.11 Å)", "Mg": "2 Pt at 2.74 Å (113° apart), 2 In at 3.02 Å, 4 Mg at 3.23 Å and 4 Ba (2 at 3.67 and 2 at 4.11 Å)", "Pt": "4 Mg at 2.74 Å, 1 In at 2.81 Å and 4 Ba at 3.50 Å", "In": "1 Pt at 2.81 Å, 4 Mg at 3.02 Å and 4 Ba at 3.54 Å"}, "lowest_mixture_of_other_formulas": [{"formula": "Mg2Pt", "space_group": "I4/mcm", "share_of_atoms": 0.6, "formation_energy_eV_per_atom": -0.739, "structure_is_from": "the Materials Project"}, {"formula": "BaIn", "space_group": "Cmcm", "share_of_atoms": 0.4, "formation_energy_eV_per_atom": -0.579, "structure_is_from": "the Materials Project"}], "energy_above_that_mixture_meV_per_atom": 113}, "structure": {"cell": {"a": 4.567, "c": 12.575}, "sites": [["Ba", "2a", 0, 0, 0], ["Mg", "4b", 0, 0.5, 0.2284], ["Pt", "2a", 0, 0, 0.6083], ["In", "2a", 0, 0, 0.3852]], "relaxed_in": "r²SCAN", "before_relaxation": {"source": "a calculated one from the Open Quantum Materials Database", "space_group": "I4mm", "cell": {"a": 4.584, "c": 12.672}, "sites": [["Ba", "2a", 0, 0, 0], ["Mg", "4b", 0, 0.5, 0.2279], ["Pt", "2a", 0, 0, 0.6096], ["In", "2a", 0, 0, 0.386]]}}, "notes_on_the_results": {"notes": ["No moments survive from a start with parallel spins. The first, coarse run had moments, which died in the relaxation."]}, "run_times": {"relaxation_and_ground_state": ["The learned potential PET-MAD, first guess at the structure, which DFT may not use (5 atoms): 11 s on 4 vCPUs (Intel Xeon).", "Our DFT code, r²SCAN single point, 4 runs (5 atoms): from 6 s (243 k-points, light settings) to 15 s (800 k-points) on 4 vCPUs (AMD EPYC), summing to 40 s.", "Our DFT code, r²SCAN relaxation, 2 runs (5 atoms, 288 k-points, spin-polarised, 6 steps): 28 to 31 s each on 4 vCPUs (AMD EPYC).", "Our DFT code, r²SCAN single point with band energies (5 atoms, 400 k-points, bands at 153 k-points): 24 s on 4 vCPUs (AMD EPYC).", "Our DFT code, r²SCAN single point with density of states (5 atoms, 147 k-points, 1,176-point k-mesh for the density of states): 17 s on 4 vCPUs (AMD EPYC).", "Our DFT code, r²SCAN+SOC single point with density of states (5 atoms, 147 k-points, 1,176-point k-mesh for the density of states): 15 s on 16 vCPUs (AMD EPYC).", "Together these used 14 vCPU-minutes."]}}